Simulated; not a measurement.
{"formula": "CaLaY2Te4", "space_group": "P2/m", "property": "Bader charges", "method": {"name": "r²SCAN+rVV10, with Bader's analysis of the density", "program": "our DFT code", "known_error": "In our tests on over 100 crystals, our DFT code's and VASP's mean charges of an element differed by 0.01 e in the median, and by about 0.3 e at most, in perchlorates, where our DFT code's match a calculation with all the electrons."}, "notes": ["A Bader charge is not an oxidation state: in a salt it's usually smaller, and in an alloy it also counts how the atoms share the space.", "Our own script averages the atoms' charges, and gives any maximum of the density on a bond between two like atoms of a non-metal or metalloid to those atoms.", "Electrons between the atoms, as in an electride, count as an atom's unless the density has a maximum there.", "The values leave out spin–orbit coupling."], "structure": {"cell": {"a": 7.681, "b": 4.407, "c": 7.695, "beta": 109.36}, "sites": [["Ca", "1a", 0, 0, 0], ["La", "1f", 0, 0.5, 0.5], ["Y", "1e", 0.5, 0.5, 0], ["Y", "1g", 0.5, 0, 0.5], ["Te", "2m", 0.262, 0, 0.76], ["Te", "2n", 0.258, 0.5, 0.2471]], "relaxed_in": "r²SCAN+rVV10", "starting_structure": "a calculated one from the Alexandria database"}, "values": {"mean_charges_e": {"Ca": 1.41, "La": 1.46, "Y": 1.67, "Te": -1.55}, "mean_basin_volumes_Å3": {"Ca": 14.7, "La": 24.4, "Y": 17.5, "Te": 42.9}}, "ground_state": {"method": "r²SCAN+rVV10", "program": "our DFT code", "energy_above_hull_meV_per_atom": 30, "magnetic_order": "none"}, "run_times": {"this_property": ["Our DFT code, r²SCAN+rVV10 single point with Bader charges (8 atoms, 384 k-points): 21 s on 16 vCPUs (AMD EPYC)."]}}